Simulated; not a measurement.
{"film": "amorphous In–Ga–Zn oxide (In:Ga:Zn = 1:4:1)", "defect": "one H in an oxygen vacancy", "method": "Plane-wave PAW DFT in VASP 6.6.1, with the potentials In_d, Ga_d_GW, Zn, O and H, at 450 eV, in a periodic amorphous cell of about 72 metal atoms, made self-consistent at the one k-point (¼, ¼, ¼). Each run begins with a rough one in PBEsol, which in a charged cell gives a BRMIX warning, as it starts from neutral atoms. Every run is a single point at a structure that r²SCAN relaxed in our DFT code, in a cell that a learned potential had quenched. A defect's structure is a minimum from a search about one site. It needn't be the lowest there, nor its charge the stable one. The cell has one defect for about 100 O, and a uniform background cancels any charge. Its O are matched to the perfect film's by the least movement, which also names any vacant site, and a distance from the defect is from the nearest of that site and its H. r²SCAN and LAK are meta-GGAs, and HSE06 is a screened hybrid. A shift is a core electron's binding energy, as XPS sees it, less its element's mean in the perfect cell. An initial-state shift has no hole, and is that of the depth of r²SCAN's 1s level, for the metals too. A shift with the hole comes from the cost in total energy of taking an electron from one atom's O 1s, In 3d, Ga 2p or Zn 2p shell and out of the cell, while the valence electrons relax, without spin, and the atoms and the other core electrons are held. That cost less the 1s level's depth is set against its mean over eight O, or two atoms of that metal, drawn at random from the perfect cell, and the difference is added to the initial-state shift. A defect's cell is aligned with the perfect one on the levels of the half of the atoms that lie furthest from the defect. The atoms described are any hydroxyl's O, the nearest metal to any H on metal and, where electrons are trapped, the nearby metal or pair of metals whose spheres gain most s electrons in r²SCAN. Beside an H, those must also match the metals that hold the electrons in our DFT code. If that leaves no O or no metal, the most changed one is added, which is that within 4 Å whose 1s level the defect moves most, up or down. In, Ga and Zn count as bonded to O within 2.65, 2.35 and 2.5 Å, and to H within 2.45, 2.2 and 2.25, and H to O within 1.3.", "film's_making": "The film is modelled by 8 cubic, periodic and stoichiometric cells of 174 atoms, with no surface and no hydrogen of their own. A learned potential cooled each from a melt, at 10 K/ps from 1,900 to 700 K, at no pressure. r²SCAN relaxed the cells to zero pressure, though a cube keeps a shear stress of about 1 GPa, and aged them: it put a vacancy (neutral, and +2) or a proton at each O, or a hydride beside each metal atom, relaxed, undid that and relaxed again, and kept any form that was over 0.04 eV lower with no O–O or metal–metal bond. A wider search can still find lower ones. A sputtered or ALD film isn't made so, and its structure may differ.", "known_errors": "An initial-state shift can have the wrong sign beside a defect: in our first 450 or so defects, r²SCAN's hole added 0.4 to 1.0 eV at a hydroxyl, and took 0.3 to 1.0 eV from a metal with trapped electrons, 0.2 ± 0.1 from a hydride's metal and 0.1 ± 0.2 from an O beside a vacancy. Beside a charged defect that was alone, with no free carriers, the shifts would be roughly 0.2 eV higher for each positive charge and lower for each negative one, which can be 100% of them, and that isn't added. The few drawn atoms leave the zero of the shifts with a hole unsure by about 0.04 eV, or 8% of a shift of 0.5 eV. In five defects' cells, a cutoff of 600 eV or four k-points moved r²SCAN's shifts by at most 0.01 eV, or 2% of their mean size. Between gases, such shifts were within about 5% of those of PySCF with all electrons, though each metal had only two or three gases. No larger cell was tried, and no second code has repeated a film.", "lab_check": "Against hydroxyls' measured O 1s shifts in eight crystalline hydroxides and oxyhydroxides, r²SCAN's were 14% (0.16 eV) off on average, mostly too small, which passes our bar of 25%. LAK's and HSE06's were 12% off. In amorphous InGaZnO₄, ZnGa₂O₄ and ZnAl₂O₄, seven separations of O 1s from a metal's line, less the same in that metal's own oxide, were 92% (0.23 eV) off in r²SCAN, which misses that bar, though the sources themselves scatter by 0.1 to 0.3 eV. The shifts of metal–metal bonds in GaSe and InSe had the right sign and were 33% too small, but are too few for a test. No shift at a vacancy or a hydride was checked.", "series": "XPS shifts: single H atoms in oxygen vacancies in amorphous In–Ga–Zn oxide (In:Ga:Zn = 1:4:1)", "cell": {"name": "cell 7, site 161", "atoms_with_no_defect": "In12 Ga48 Zn12 O102", "side_Å": 12.89, "film's_density_g/cm³": 5.53}, "charge": "−1", "hydrogen_is": "H on metal", "metals_about_the_vacant_site_in_the_perfect_film": "InGaZn2", "atoms_within_4_Å_of_the_defect_or_described_below,_by_their_numbers_in_this_cell,_xyz_in_Å": "the vacant site: -0.47 -0.19 0.34; H 173: 0.00 0.00 0.00; Zn 62: 0.45 1.24 1.27; Zn 71: -1.99 0.91 -0.27; In 10: 0.85 -1.70 -0.65; O 102: -2.36 -0.48 1.16; Ga 35: -0.82 -1.28 2.20; O 152: 0.64 -2.16 1.34; O 124: 0.32 0.06 2.83; O 141: -0.86 2.52 0.36; O 94: -1.86 0.01 -2.02; O 110: 0.86 1.79 -2.01; O 85: 2.65 -0.52 -1.03; O 101: 2.17 1.80 0.63; Ga 20: 2.45 1.31 -1.17; O 139: 0.85 -1.18 -2.76; In 3: -0.35 0.52 -3.32; Ga 53: -0.07 3.18 -1.20; O 162: -0.57 -3.06 -1.53; Ga 23: -3.51 -1.81 0.33; O 136: -2.08 -0.47 3.67; Ga 33: -3.37 0.62 2.62; O 119: -2.54 -3.34 0.62; O 93: 2.97 -0.63 2.31; O 157: -1.11 -2.96 3.00; Ga 16: -1.00 3.13 2.31; O 90: -3.38 2.05 -0.97; Ga 50: 2.61 -2.41 1.75; Zn 66: 0.84 2.63 3.74", "about_this_form": ["A wider search in r²SCAN has since found a lower form at this site and charge.", "Its H is bonded as at charge +1, and metals nearby trap the two further electrons. Except in Ga-rich films with no In, such forms nearly always lie over their site's form at +1 in HSE06, even with the Fermi level at the conduction edge.", "The film doesn't go back once this defect is undone, so its changes include a lasting rearrangement."], "atoms": [{"line": "O 1s of atom 102", "is": "the most changed O within 4 Å", "neighbours_(and_how_many_O_each_metal_has)": "Ga at 1.95 Å (4 O), Ga at 2.02 Å (5 O), Zn at 2.03 Å (4 O), Ga at 2.09 Å (5 O)", "from_the_defect_Å": 2.08, "in_the_perfect_film": "Ga at 1.85 Å (5 O), Ga at 1.86 Å (4 O), Zn at 2.05 Å (5 O), Ga at 2.07 Å (6 O)", "moved_from_there_Å": 0.56, "initial-state_shift_in_r²SCAN_eV": 1.17, "of_which_the_change_from_the_perfect_film_eV": 0.77, "shift_with_the_hole_eV": {"r²SCAN": 0.92, "LAK": 0.93, "HSE06": 0.94}}, {"line": "Zn 2p of atom 62", "is": "the nearest metal to an H on metal", "neighbours": "O at 1.92, 1.96 and 2.05 Å; H at 1.83 Å; nearest metal Ga at 2.61 Å", "from_the_defect_Å": 1.83, "in_the_perfect_film": "O at 1.88, 1.96, 1.96 and 1.97 Å; nearest metal Zn at 2.86 Å", "moved_from_there_Å": 0.23, "initial-state_shift_in_r²SCAN_eV": 0.94, "of_which_the_change_from_the_perfect_film_eV": 0.95, "shift_with_the_hole_eV": {"r²SCAN": 0.28, "LAK": 0.23, "HSE06": 0.23}}, {"line": "Ga 2p of atom 16", "is": "a metal with a share of the trapped electrons", "neighbours": "O at 1.86, 1.91 and 2.05 Å; nearest metal Zn at 2.39 Å", "from_the_defect_Å": 3.89, "in_the_perfect_film": "O at 1.82, 1.87, 1.88 and 1.90 Å; nearest metal Ga at 3.10 Å", "moved_from_there_Å": 1.76, "s_electrons_gained_in_r²SCAN": 0.15, "initial-state_shift_in_r²SCAN_eV": 0.0, "of_which_the_change_from_the_perfect_film_eV": -0.24, "shift_with_the_hole_eV": {"r²SCAN": -0.5, "LAK": -0.53, "HSE06": -0.54}}, {"line": "Zn 2p of atom 66", "is": "a metal with a share of the trapped electrons", "neighbours": "O at 1.96, 1.99 and 2.04 Å; nearest metal Ga at 2.39 Å", "from_the_defect_Å": 4.61, "in_the_perfect_film": "O at 1.85, 1.97, 1.99 and 2.07 Å; nearest metal Ga at 2.79 Å", "moved_from_there_Å": 0.33, "s_electrons_gained_in_r²SCAN": 0.05, "initial-state_shift_in_r²SCAN_eV": 0.6, "of_which_the_change_from_the_perfect_film_eV": 0.37, "shift_with_the_hole_eV": {"r²SCAN": -0.04, "LAK": -0.1, "HSE06": -0.11}}], "other_atoms_within_4_Å": {"columns": "the atom (and its neighbours), its distance from the defect in Å, its initial-state shift in r²SCAN, and the change in that from the perfect film, in eV", "rows": ["Zn 71 (4 O and 1 H, was 5 O) 1.97 0.49 0.21", "In 10 (5 O and 1 H, was 6 O) 2.00 0.25 0.11", "Ga 35 (5 O, was 6 O) 2.18 0.37 0.02", "O 152 (InGa3) 2.48 -0.22 -0.15", "O 124 (Ga2Zn, was Ga2Zn2) 2.62 -0.14 0.11", "O 141 (Ga2Zn2) 2.69 0.50 0.07", "O 94 (InGaZn) 2.75 0.09 0.06", "O 110 (InGa2) 2.83 0.52 -0.06", "O 85 (InGa2Zn, was InGaZn) 2.89 -0.08 0.27", "O 101 (Ga2Zn) 2.89 0.18 0.09", "Ga 20 (4 O) 3.01 0.10 0.12", "O 139 (In2Ga2) 3.12 0.43 0.03", "In 3 (6 O) 3.37 0.25 -0.05", "Ga 53 (4 O) 3.40 0.07 -0.01", "O 162 (InGa2) 3.43 0.07 -0.05", "Ga 23 (4 O) 3.45 0.12 0.16", "O 136 (Ga3Zn) 3.71 0.49 0.16", "Ga 33 (5 O) 3.78 0.39 0.52", "O 119 (InGa2, was Ga3) 3.79 -0.30 -0.47", "O 93 (Ga4, was Ga3) 3.81 0.26 -0.08", "O 157 (Ga2Zn, was InGa2Zn) 3.89 0.05 0.12", "O 90 (InGaZn) 3.89 -0.57 -0.19", "Ga 50 (5 O) 3.96 0.04 -0.09"]}, "initial-state_shifts_in_r²SCAN_of_the_cell's_101_O": {"mean_change_from_the_perfect_film_of_the_15_within_4_Å_eV": 0.04, "greatest_eV": {"here": 1.23, "at_the_same_sites_in_the_perfect_film": 1.22}, "number_over_+0.8_eV": {"here": 3, "at_the_same_sites_in_the_perfect_film": 3}}, "rough_addition_to_the_shifts_beside_the_defect_if_it_were_alone,_with_no_background_or_free_carriers,_as_a_point_charge_in_the_film's_calculated_static_permittivity_eV": -0.22, "mean_seconds_for_one_hole_on_16_vCPUs,_with_the_last_two_starting_from_r²SCAN's_orbitals": {"the start in PBEsol": 286, "r²SCAN": 453, "LAK": 427, "HSE06": 2755}, "run_times": ["r²SCAN ground state, with core levels and field gradients, in VASP, 2 runs (174 atoms): 628 to 881 s each on 16 vCPUs (AMD EPYC).", "single points with a core hole in r²SCAN, then LAK, then HSE06, in VASP, 4 runs (174 atoms): 2,831 to 4,341 s each on 16 vCPUs (AMD EPYC, Intel Xeon).", "LAK ground state, with core levels and field gradients, in VASP (174 atoms): 1,023 s on 16 vCPUs (AMD EPYC).", "HSE06 ground state, with core levels and field gradients, in VASP (174 atoms): 3,922 s on 16 vCPUs (AMD EPYC)."]}